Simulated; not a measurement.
{"formula": "Mg3Cd", "space_group": "P6_3/mmc", "property": "cell", "units": {"volume": "Å³ per atom", "a": "Å", "c": "Å"}, "notes": ["A calculated cell leaves out zero-point and thermal expansion, unless its method names them.", "The starting structure is a calculated one from the Materials Project, with 8 atoms in the primitive cell.", "A method without structure_from relaxed the crystal itself. Its time sums all of its runs on this crystal, with any search of magnetic orders. A method with structure_from starts from that ground state, whose runs its time leaves out, and so does one with relaxed_again_from, which then relaxes the crystal by its own method. Runs on elements and free atoms, which many crystals share, are mostly left out too. Machines differ, so like runs' times can differ severalfold. K-points are counted before symmetry."], "calculated": {"the local density approximation": [{"method": "LDA", "program": "our DFT code", "values": {"volume": 20.19, "a": 6.18, "c": 4.882}, "vCPU_hours": 0.043, "longest_run": "Our DFT code, LDA relaxation (8 atoms, 288 k-points, 5 steps): 9 s on 4 vCPUs (AMD EPYC)"}], "GGAs": [{"method": "AM05", "program": "VASP 6.6.1", "values": {"volume": 21.31, "a": 6.244, "c": 5.049}}, {"method": "BLYP", "program": "our DFT code", "values": {"volume": 22.67, "a": 6.408, "c": 5.099}, "vCPU_hours": 0.056, "longest_run": "Our DFT code, BLYP relaxation (8 atoms, 288 k-points, 5 steps): 12 s on 4 vCPUs (AMD EPYC)"}, {"method": "PBE", "program": "our DFT code", "values": {"volume": 21.93, "a": 6.342, "c": 5.035}, "vCPU_hours": 0.054, "longest_run": "Our DFT code, PBE relaxation (8 atoms, 288 k-points, 5 steps): 12 s on 4 vCPUs (AMD EPYC)"}, {"method": "PBEsol", "program": "our DFT code", "values": {"volume": 21.14, "a": 6.274, "c": 4.962}, "vCPU_hours": 0.046, "longest_run": "Our DFT code, PBEsol single point with band energies (8 atoms, 392 k-points, bands at 136 k-points): 10 s on 4 vCPUs (AMD EPYC)"}, {"method": "revPBE", "program": "our DFT code", "values": {"volume": 22.6, "a": 6.405, "c": 5.09}, "vCPU_hours": 0.058, "longest_run": "Our DFT code, revPBE single point with band energies (8 atoms, 288 k-points, bands at 116 k-points): 15 s on 4 vCPUs (AMD EPYC)"}, {"method": "RPBE", "program": "our DFT code", "values": {"volume": 22.8, "a": 6.421, "c": 5.108}, "vCPU_hours": 0.053, "longest_run": "Our DFT code, RPBE relaxation (8 atoms, 288 k-points, 5 steps): 13 s on 4 vCPUs (AMD EPYC)"}], "GGAs with dispersion forces": [{"method": "BEEF-vdW", "program": "VASP 6.6.1", "values": {"volume": 22.36, "a": 6.338, "c": 5.142}}, {"method": "optB86b-vdW", "program": "VASP 6.6.1", "values": {"volume": 21.47, "a": 6.259, "c": 5.063}}, {"method": "optB88-vdW", "program": "VASP 6.6.1", "values": {"volume": 21.64, "a": 6.27, "c": 5.084}}, {"method": "PBE+D3", "program": "our DFT code", "values": {"volume": 20.65, "a": 6.216, "c": 4.938}, "vCPU_hours": 0.054, "longest_run": "Our DFT code, PBE+D3 relaxation (8 atoms, 288 k-points, 6 steps): 12 s on 4 vCPUs (AMD EPYC)"}, {"method": "rev-vdW-DF2", "program": "VASP 6.6.1", "values": {"volume": 21.56, "a": 6.267, "c": 5.073}}, {"method": "revPBE+D3", "program": "our DFT code", "values": {"volume": 20.17, "a": 6.164, "c": 4.904}, "vCPU_hours": 0.059, "longest_run": "Our DFT code, revPBE+D3 relaxation (8 atoms, 288 k-points, 6 steps): 13 s on 4 vCPUs (AMD EPYC)"}, {"method": "rVV10", "program": "VASP 6.6.1", "values": {"volume": 21.82, "a": 6.287, "c": 5.1}}, {"method": "vdW-DF-cx", "program": "VASP 6.6.1", "values": {"volume": 21.51, "a": 6.264, "c": 5.063}}, {"method": "vdW-DF2", "program": "VASP 6.6.1", "values": {"volume": 22.95, "a": 6.395, "c": 5.183}}, {"method": "vdW-DF3-opt2", "program": "VASP 6.6.1", "values": {"volume": 21.43, "a": 6.254, "c": 5.062}}], "meta-GGAs": [{"method": "LAK", "program": "VASP 6.6.1", "values": {"volume": 21.93, "a": 6.303, "c": 5.1}}, {"method": "MS2", "program": "VASP 6.6.1", "values": {"volume": 21.25, "a": 6.235, "c": 5.049}}, {"method": "OFR2", "program": "VASP 6.6.1", "values": {"volume": 20.81, "a": 6.2, "c": 5.001}}, {"method": "revTPSS", "program": "VASP 6.6.1", "values": {"volume": 21.33, "a": 6.246, "c": 5.05}}, {"method": "r²SCAN", "program": "our DFT code", "values": {"volume": 21.35, "a": 6.295, "c": 4.978}, "vCPU_hours": 0.061, "longest_run": "Our DFT code, r²SCAN single point with band energies (8 atoms, 392 k-points, bands at 136 k-points): 13 s on 4 vCPUs (AMD EPYC)"}, {"method": "r²SCAN", "program": "VASP 6.6.1", "values": {"volume": 21.28, "a": 6.246, "c": 5.037}}, {"method": "r²SCAN+D3", "program": "our DFT code", "values": {"volume": 20.78, "a": 6.234, "c": 4.939}, "vCPU_hours": 0.068, "longest_run": "Our DFT code, r²SCAN+D3 single point with band energies (8 atoms, 392 k-points, bands at 136 k-points): 17 s on 4 vCPUs (AMD EPYC)"}, {"method": "r²SCAN+D4", "program": "our DFT code", "values": {"volume": 21.18, "a": 6.277, "c": 4.967}, "vCPU_hours": 0.064, "longest_run": "Our DFT code, r²SCAN+D4 single point with band energies (8 atoms, 392 k-points, bands at 136 k-points): 14 s on 4 vCPUs (AMD EPYC)"}, {"method": "r²SCAN+rVV10", "program": "our DFT code", "values": {"volume": 21.16, "a": 6.274, "c": 4.964}, "vCPU_hours": 0.14, "longest_run": "Our DFT code, r²SCAN+rVV10 single point with band energies (8 atoms, 392 k-points, bands at 136 k-points): 14 s on 16 vCPUs (AMD EPYC)"}, {"method": "SCAN", "program": "VASP 6.6.1", "values": {"volume": 20.97, "a": 6.21, "c": 5.022}}], "hybrid functionals": [{"method": "B3LYP", "program": "our DFT code", "values": {"volume": 22.2, "a": 6.345, "c": 5.094}, "vCPU_hours": 0.59, "longest_run": "Our DFT code, B3LYP relaxation (8 atoms, 80 k-points, 4 steps): 2.0 min on 16 vCPUs (Intel Xeon)"}, {"method": "HSE06", "program": "our DFT code", "values": {"volume": 21.89, "a": 6.285, "c": 5.12}, "vCPU_hours": 0.84, "longest_run": "Our DFT code, HSE06 relaxation (8 atoms, 80 k-points, 6 steps): 2.9 min on 16 vCPUs (Intel Xeon)"}, {"method": "HSE06+D3", "program": "our DFT code", "values": {"volume": 20.29, "a": 6.136, "c": 4.979}, "vCPU_hours": 0.54, "longest_run": "Our DFT code, HSE06+D3 relaxation (8 atoms, 80 k-points, 5 steps): 1.7 min on 16 vCPUs (Intel Xeon)"}, {"method": "HSEsol", "program": "our DFT code", "values": {"volume": 21.32, "a": 6.231, "c": 5.072}, "vCPU_hours": 0.83, "longest_run": "Our DFT code, HSEsol relaxation (8 atoms, 80 k-points, 6 steps): 2.9 min on 16 vCPUs (Intel Xeon)"}, {"method": "PBE0", "program": "our DFT code", "values": {"volume": 21.83, "a": 6.306, "c": 5.071}, "vCPU_hours": 0.29, "longest_run": "Our DFT code, PBE0 relaxation (8 atoms, 80 k-points, 4 steps): 51 s on 16 vCPUs (AMD EPYC)"}, {"method": "r²SCAN0", "program": "our DFT code", "values": {"volume": 21.41, "a": 6.311, "c": 4.966}, "vCPU_hours": 0.42, "longest_run": "Our DFT code, r²SCAN0 relaxation (8 atoms, 80 k-points, 4 steps): 80 s on 16 vCPUs (Intel Xeon)"}, {"method": "r²SCANh", "program": "our DFT code", "values": {"volume": 21.42, "a": 6.308, "c": 4.973}, "vCPU_hours": 0.45, "longest_run": "Our DFT code, r²SCANh relaxation (8 atoms, 80 k-points, 3 steps): 87 s on 16 vCPUs (Intel Xeon)"}]}}